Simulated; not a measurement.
{"step": "CH2* + O* → CH* + OH*", "face": "W(110)", "about": "Part of a network of reactions for the thermal atomic layer deposition of W on itself. The slab was cut from the crystal at rev-vdW-DF2's lattice (a = 3.172 Å), and is 6.7 Å thick, with its lowest 50% of atoms held. In rev-vdW-DF2's tests of this slab with Cl, CO and an adatom, a finer k-mesh than the energies' moved an energy of adsorption by up to 0.04 eV (2.1%), a wider cell (where the site was the same) by 0.010 eV (0.5%), and more held layers by 0.02 eV (0.8%), where the percentages are of those energies' mean size.", "method": "Plane-wave PAW DFT in our DFT code. rev-vdW-DF2 made the structures and vibrations, from starts that learned potentials proposed, and r²SCAN+rVV10, optB88-vdW and RPBE are single points on those structures. optB88-vdW is close kin to rev-vdW-DF2, so their agreement shows little, and RPBE has no dispersion, so it binds large fragments too weakly. A star marks what is adsorbed. Each fragment is alone in its cell on a clean face, where a film that grows is crowded and rough. Energies are electronic, with no zero-point energy unless they say so. The slab is W64, with its lowest 32 atoms held, in a cell of 1.14 nm² by 22.5 Å, with a dipole correction. Its k-mesh is 3×3 for structures and 3×3 for energies, which are extrapolated from a Gaussian smearing of 0.2 eV. Each energy had a search for lower electronic states. rev-vdW-DF2's also tested for a magnet, and the other methods have spin only where it found one. Wavenumbers are with the slab held still, so by the reduced mass the stretch of a bond to one of its atoms is too low, by up to about half where that atom is much the lighter. Reactants and products are each at their lowest found, and apart, from runs that aren't among those timed here. Atoms count as bonded within 1.22 times the sum of their covalent radii plus 0.1 Å, and hollows of different stacking aren't told apart.", "search": "The learned potential PET-MAD began 18 scans and 40 guesses with the bonds half made, and refined the lowest, which it also tried at 24 other places. Another learned potential climbed from 32 copies of the lowest tops. DFT tried 2 of the lowest paths, and a lower one may exist. Moves between sites and conformers are taken to be faster than the step. One calculator jumped between all these structures, which is the likely cause of any warning on its trajectory's energy.", "known_errors": ["Against 15 barriers of small molecules on Ru, Rh, Ir and NiAl, derived from measurements (three are those of functionals that match molecular beams, one of them RPBE), the mean absolute error was 0.41 eV (46% of the mean size) in rev-vdW-DF2, 0.50 (55%) in r²SCAN+rVV10, 0.35 (39%) in optB88-vdW and 0.16 (18%) in RPBE. On average rev-vdW-DF2 put the 7 from the gas 0.56 eV (77%) too low, the 5 splittings on the surface 0.29 eV (31%) too low and the 3 recombinations 0.28 eV (22%) too high. In rev-vdW-DF2, 29 differences between them of over 0.2 eV (0.87 on average) were 58% off, and 86% had the right sign. So rev-vdW-DF2 missed our pass mark (0.2 eV and 25%, with differences under 50% off and 85% right in sign). RPBE met it. Trends between faces are barely tested. No measured case had a halogen, a precursor or a large ligand, or was on Mo or a silicide.", "A random 162 steps were searched again on PET-MAD alone, about three times as hard and from another seed. In rev-vdW-DF2 its top was over 0.1 eV lower (about 14% of a typical barrier) in 24, and that much higher in 11. Only 10 of the lower ones were converged saddles that lead to the products, and those were at most 0.5 eV lower.", "As a test of the program alone, VASP made r²SCAN+rVV10 single points on the same structures for 1099 steps of smaller fragments without spin. Its barriers differed from our DFT code's by a mean 0.004 eV (0.6% of their mean size), and by at most 0.03."], "outcome": "The top is a saddle that was converged on DFT's forces, with a negative curvature along its mode. DFT relaxations from its two sides gave the structures before and after it. Those could stop at 0.05 eV/Å, so either may be a shelf and no true minimum.", "top_above_the_reactants_eV": {"rev-vdW-DF2": 1.19, "r²SCAN+rVV10": 1.24, "optB88-vdW": 1.24, "RPBE": 1.21, "range": "0.05 eV, 4% of their mean size (0.05 eV without RPBE)"}, "reaction_energy_eV": {"rev-vdW-DF2": 0.4, "r²SCAN+rVV10": 0.33, "optB88-vdW": 0.41, "RPBE": 0.37, "range": "0.08 eV, 21% of their mean size (0.08 eV without RPBE)", "signs": "agree"}, "rates": {"about": "By transition-state theory, at kT/h over the highest in free energy of the top and the two sides, with no tunnelling, diffusion or count of equivalent paths. Where two fragments meet, a constant is per site, and is to be multiplied by both coverages. The adsorbate's atoms vibrate harmonically on a rigid slab, with imaginary modes and those under 50 cm⁻¹ raised to that, which understates the entropy of what is loosely bound.", "°C": [200, 300, 400], "forward": {"rev-vdW-DF2_zero_point_change_to_the_top_eV": -0.1, "rev-vdW-DF2_prefactor_over_the_top_at_300_°C_per_s": "7.6e+12", "log10_rate_constant_per_s": {"rev-vdW-DF2": [1.2, 3.3, 4.8], "r²SCAN+rVV10": [0.8, 2.9, 4.4], "optB88-vdW": [0.7, 2.9, 4.4], "RPBE": [1.1, 3.2, 4.7], "range": [0.5, 0.4, 0.4], "range_without_RPBE": [0.5, 0.4, 0.4]}}, "backward": {"rev-vdW-DF2_zero_point_change_to_the_top_eV": -0.15, "rev-vdW-DF2_prefactor_over_the_top_at_300_°C_per_s": "5.1e+12", "log10_rate_constant_per_s": {"rev-vdW-DF2": [5.8, 7.0, 7.9], "r²SCAN+rVV10": [4.6, 6.1, 7.1], "optB88-vdW": [5.4, 6.7, 7.6], "RPBE": [5.4, 6.7, 7.6], "range": [1.2, 0.9, 0.8], "range_without_RPBE": [1.2, 0.9, 0.8]}}}, "in_rev-vdW-DF2": {"apart": {"CH2*": "C to 3 W; H to 1 W", "O*": "O to 3 W", "CH*": "C to 4 W", "OH*": "O to 3 W"}, "along_the_path": {"before": {"eV_against_the_top_on_the_structures_mesh": -1.17, "parting_C1–H3_Å": 1.1, "forming_H3–O4_Å": 2.73, "bonded": "C to 3 W; H to 1 W; O to 3 W"}, "top": {"eV_against_the_top_on_the_structures_mesh": 0.0, "parting_C1–H3_Å": 1.59, "forming_H3–O4_Å": 1.24, "bonded": "C to 3 W; H to 1 W; O to 3 W"}, "after": {"eV_against_the_top_on_the_structures_mesh": -0.7, "parting_C1–H3_Å": 3.5, "forming_H3–O4_Å": 0.98, "bonded": "C to 4 W; O to 2 W"}}, "at_the_top": {"bonds_to_the_slab_Å": {"C1–W(s)": [2.13, 2.17, 2.23], "H3–W(s)": [2.0], "O4–W(s)": [2.11, 2.12, 2.28]}, "own_bonds_Å": {"C1–H2": 1.1, "H3–O4": 1.24}, "bader_charge_e": -1.76, "bader_charges_e": {"C1": -1.09, "H2": 0.07, "H3": 0.4, "O4": -1.13}, "work_function_eV": {"clean": 5.02, "with_it": 4.89}, "d_band_centre_of_the_bonded_atoms_when_clean_eV": 0.0, "largest_move_of_a_slab_atom_Å": 0.1, "wavenumbers_cm-1": "1444i 261 317 364 404 471 561 598 665 826 1452 2978", "structure_Å": "C1 0.00 0.00 1.39; H2 0.10 -0.32 2.44; H3 -0.54 1.47 1.67; O4 -0.98 2.59 1.38; W(s) -0.50 -1.72 0.06; W(s) -1.49 0.82 0.03; W(s) 1.42 0.82 0.03; W(s) -2.37 3.46 0.04; W(s) 0.44 3.42 0.05"}}, "run_times": ["a search for a fragment's poses with the learned potential PET-MAD (67 atoms): 98 s on 16 vCPUs (AMD EPYC).", "a search for a step's saddles with the learned potential PET-MAD (68 atoms): 756 s on 16 vCPUs (Intel Xeon).", "rev-vdW-DF2 search for a saddle and its ends in our DFT code, with the learned potential PET-MAD choosing the steps (68 atoms): 1,100 s on 16 vCPUs (AMD EPYC).", "rev-vdW-DF2 relaxation of a slab in our DFT code (64 atoms): 78 s on 16 vCPUs (Intel Xeon).", "rev-vdW-DF2 single point on a slab in our DFT code, with a search for lower electronic states, 3 runs (64 to 68 atoms): 35 to 337 s each on 16 vCPUs (AMD EPYC).", "r²SCAN+rVV10 single point on a slab in our DFT code, with a search for lower electronic states, 2 runs (64 to 68 atoms): 172 to 196 s each on 16 vCPUs (AMD EPYC, Intel Xeon).", "optB88-vdW single point on a slab in our DFT code, with a search for lower electronic states, 2 runs (64 to 68 atoms): 75 to 122 s each on 16 vCPUs (AMD EPYC, Intel Xeon).", "RPBE single point on a slab in our DFT code, with a search for lower electronic states, 2 runs (64 to 68 atoms): 36 to 43 s each on 16 vCPUs (AMD EPYC).", "searches for saddles and their ends with a learned potential, and not DFT (68 atoms): 12 s on one shared H100.", "rev-vdW-DF2 force constants of an adsorbate by finite differences in our DFT code (68 atoms): 1,159 s on 16 vCPUs (Intel Xeon)."]}